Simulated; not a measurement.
{"formula": "Hf6FeTe2", "space_group": "P-62m", "property": "plasma frequency and Fermi velocity", "method": {"name": "r²SCAN", "program": "The DFT code and BoltzTraP2 26.3.1", "known_error": "In our tests on 28 metals, its plasma frequencies missed the measured ones by 13% in the median and were mostly too high, most of all in the magnets Fe and FeSn, at 1.7 and 2.6 times the measured."}, "notes": ["BoltzTraP2 interpolated the bands from 120 irreducible k-points. The sums over the Fermi surface are at 300 K, without spin–orbit coupling. The plasma frequency is Drude's, unscreened. All electrons are taken to have one mean free path λ, which isn't calculated. Correlations that make electrons heavier are left out.", "These are the figures of the magnetic order that is given, and can change much with that order.", "The remaining notes are on the crystal's structure and ground state.", "r²SCAN can give a metal moments that are too large, or that the real one lacks, and can choose the wrong order."], "caution": "The crystal's structure or ground state is in some doubt; see the notes after the results.", "structure": {"cell": {"a": 7.737, "c": 3.539}, "sites": [["Hf", "3f", 0.3993, 0, 0], ["Hf", "3g", 0.7589, 0, 0.5], ["Fe", "1a", 0, 0, 0], ["Te", "2d", "1/3", "2/3", 0.5]], "relaxed_in": "r²SCAN", "starting_structure": "a calculated one from the Alexandria database"}, "values": {"plasma_frequency_eV": 3.3, "rms_fermi_velocity_1e5_m_per_s": 4.14, "resistivity_times_mean_free_path_1e-16_ohm_m2": 19.2, "lowest_plasma_frequency_eV": 1.71, "highest_plasma_frequency_eV": 5.18, "resistivity_times_mean_free_path_along_best_axis_1e-16_ohm_m2": 7.97, "resistivity_times_mean_free_path_along_worst_axis_1e-16_ohm_m2": 65.5, "spin_polarisation_of_current_percent": 7}, "ground_state": {"method": "r²SCAN", "program": "dft", "energy_above_hull_meV_per_atom": 28, "magnetic_order": "ferromagnetic", "kind_of_order_is_decided_in_this_method": false}, "notes_on_the_results": {"notes": ["The plasma frequency is 1.71 eV in the ab plane and 5.18 along c, with a root mean square of 3.30.", "The resistivity times λ is 65.5 × 10⁻¹⁶ Ω m² in the ab plane and 7.97 along c, with a harmonic mean of 19.2.", "The mean plasma frequency is 2.42 eV for the majority spin and 2.25 eV for the minority spin, which add in squares. In these sums the two spins have 0.23 and 0.27 states per eV and atom, with root-mean-square velocities of 4.44 and 3.85 × 10⁵ m/s. With one relaxation time, the current's spin polarisation is 7%, in favour of the majority spin.", "The remaining notes are on the crystal's structure and ground state.", "The magnetic order is undecided, since the lowest states are too close to rank with confidence."]}, "run_times": {"this_property": ["r²SCAN single point with band energies, 3 runs (9 atoms, 768 k-points, spin-polarised): from 39 s (bands at 49 k-points) to 2.3 min (bands at 320 k-points) on 16 vCPUs (AMD EPYC), summing to 3.9 min.", "BoltzTraP2, band interpolation and Boltzmann transport, 2 runs (9 atoms, 18 bands): 4 s (49 irreducible k-points) and 4 s (120 irreducible k-points) on 4 vCPUs (AMD EPYC).", "Together these used 63 vCPU-minutes."]}}